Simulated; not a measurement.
{"formula": "La5V2O12", "space_group": "C2", "property": "shifts of the vibrations at Γ with pressure", "method": {"name": "harmonic modes at Γ, from force constants by displacements in r²SCAN+U, in cells with 2% less and more volume, with the shape and atoms relaxed, in the same magnetic order", "program": "The DFT code, with our own scripts for the modes and their slopes", "known_error": "We haven't tested a magnet's slopes against measurement, but in 14 insulators without moments, half of 62 measured slopes, all under 10 cm⁻¹ per GPa, were met within 0.4."}, "notes": ["A Grüneisen parameter is −d ln ν/d ln V, and a slope is that times the frequency over the bulk modulus, both at zero pressure and 0 K.", "Under 50 cm⁻¹ neither a Grüneisen parameter nor a slope counts as a value, since a small error in the forces can change them much.", "In our tests, two codes' Grüneisen parameters differed by up to 0.15 for lines above 170 cm⁻¹, and mostly by up to 0.4 for those from 90 to 150, and none under 90 was compared. For a line near 90 cm⁻¹ that pressure softens fast, they were −5.9 and −4.4.", "Polar modes are taken at their transverse frequencies.", "The cell's angles change too, so the axes' changes needn't add up to the volume's.", "The remaining notes are on the crystal's structure and ground state.", "r²SCAN+U can choose the wrong magnetic order, or give one to a crystal that really has none.", "A U can give moments to a compound with one d electron that really has none, as it does the metal SrVO₃, and VO₂, whose ions really pair.", "With a U, an order of the d orbitals can distort a crystal far more than it really does."], "caution": "The crystal's structure or ground state is in some doubt; see the notes after the results.", "structure": {"cell": {"a": 12.691, "b": 6.089, "c": 7.765, "beta": 107.44}, "sites": [["La", "2a", 0, 0, 0], ["La", "4c", 0.1879, 0.4975, 0.8554], ["La", "4c", 0.1917, 0.4996, 0.3353], ["V", "2b", 0, 0.2006, 0.5], ["V", "2b", 0, 0.7275, 0.5], ["O", "4c", 0.0015, 0.0182, 0.672], ["O", "4c", 0.0013, 0.5022, 0.3333], ["O", "4c", 0.1501, 0.2599, 0.5727], ["O", "4c", 0.1507, 0.7477, 0.5731], ["O", "4c", 0.1552, 0.7503, 0.0808], ["O", "4c", 0.1556, 0.2483, 0.0815]], "relaxed_in": "r²SCAN+U (U = 1 eV on V)", "starting_structure": "a calculated one from the Alexandria database"}, "values": {"highest_mode_slope_cm-1_per_GPa": -0.8, "highest_mode_gruneisen_parameter": -0.14, "least_gruneisen_parameter_of_modes_from_50_cm-1": -0.19, "modes": [{"frequency_cm-1": 34, "symmetry": "B", "allowed_in": "Raman and infrared", "gruneisen_parameter": null, "slope_cm-1_per_GPa": null, "kinetic_energy_and_motion": "La 46%, O 29%, V 25%"}, {"frequency_cm-1": 101, "symmetry": "B", "allowed_in": "Raman and infrared", "gruneisen_parameter": 1.1, "slope_cm-1_per_GPa": 0.8, "kinetic_energy_and_motion": "La 78%"}, {"frequency_cm-1": 105, "symmetry": "A", "allowed_in": "Raman and infrared", "gruneisen_parameter": 0.9, "slope_cm-1_per_GPa": 0.7, "kinetic_energy_and_motion": "La 64%, V 20%, O 16%"}, {"frequency_cm-1": 108, "symmetry": "A", "allowed_in": "Raman and infrared", "gruneisen_parameter": 1.1, "slope_cm-1_per_GPa": 1.0, "kinetic_energy_and_motion": "La 76%"}, {"frequency_cm-1": 114, "symmetry": "B", "allowed_in": "Raman and infrared", "gruneisen_parameter": 1.1, "slope_cm-1_per_GPa": 1.0, "kinetic_energy_and_motion": "La 89%"}, {"frequency_cm-1": 121, "symmetry": "A", "allowed_in": "Raman and infrared", "gruneisen_parameter": 1.8, "slope_cm-1_per_GPa": 1.7, "kinetic_energy_and_motion": "La 96%"}, {"frequency_cm-1": 132, "symmetry": "A", "allowed_in": "Raman and infrared", "gruneisen_parameter": 1.6, "slope_cm-1_per_GPa": 1.7, "kinetic_energy_and_motion": "La 98%"}, {"frequency_cm-1": 134, "symmetry": "B", "allowed_in": "Raman and infrared", "gruneisen_parameter": 3.0, "slope_cm-1_per_GPa": 3.2, "kinetic_energy_and_motion": "La 55%, O 31%"}, {"frequency_cm-1": 139, "symmetry": "B", "allowed_in": "Raman and infrared", "gruneisen_parameter": 1.7, "slope_cm-1_per_GPa": 1.9, "kinetic_energy_and_motion": "La 84%"}, {"frequency_cm-1": 143, "symmetry": "A", "allowed_in": "Raman and infrared", "gruneisen_parameter": 2.0, "slope_cm-1_per_GPa": 2.3, "kinetic_energy_and_motion": "La 96%"}, {"frequency_cm-1": 148, "symmetry": "A", "allowed_in": "Raman and infrared", "gruneisen_parameter": 1.7, "slope_cm-1_per_GPa": 2.0, "kinetic_energy_and_motion": "La 75%, V 16%"}, {"frequency_cm-1": 171, "symmetry": "B", "allowed_in": "Raman and infrared", "gruneisen_parameter": 1.31, "slope_cm-1_per_GPa": 1.8, "kinetic_energy_and_motion": "La 80%"}, {"frequency_cm-1": 173, "symmetry": "B", "allowed_in": "Raman and infrared", "gruneisen_parameter": 1.66, "slope_cm-1_per_GPa": 2.3, "kinetic_energy_and_motion": "O 49%, La 44%"}, {"frequency_cm-1": 184, "symmetry": "B", "allowed_in": "Raman and infrared", "gruneisen_parameter": 2.68, "slope_cm-1_per_GPa": 3.9, "kinetic_energy_and_motion": "La 49%, O 34%, V 17%"}, {"frequency_cm-1": 194, "symmetry": "A", "allowed_in": "Raman and infrared", "gruneisen_parameter": 1.4, "slope_cm-1_per_GPa": 2.1, "kinetic_energy_and_motion": "La 81%, O 16%"}, {"frequency_cm-1": 201, "symmetry": "B", "allowed_in": "Raman and infrared", "gruneisen_parameter": 2.5, "slope_cm-1_per_GPa": 4.0, "kinetic_energy_and_motion": "O 74%, La 20%"}, {"frequency_cm-1": 208, "symmetry": "B", "allowed_in": "Raman and infrared", "gruneisen_parameter": 2.23, "slope_cm-1_per_GPa": 3.7, "kinetic_energy_and_motion": "La 58%, O 31%"}, {"frequency_cm-1": 212, "symmetry": "A", "allowed_in": "Raman and infrared", "gruneisen_parameter": 1.07, "slope_cm-1_per_GPa": 1.8, "kinetic_energy_and_motion": "O 89%; turns VO₄ groups"}, {"frequency_cm-1": 242, "symmetry": "A", "allowed_in": "Raman and infrared", "gruneisen_parameter": 3.41, "slope_cm-1_per_GPa": 6.5, "kinetic_energy_and_motion": "O 78%, V 15%"}, {"frequency_cm-1": 257, "symmetry": "A", "allowed_in": "Raman and infrared", "gruneisen_parameter": 2.5, "slope_cm-1_per_GPa": 5.1, "kinetic_energy_and_motion": "O 93%; stretches La–O"}, {"frequency_cm-1": 257, "symmetry": "B", "allowed_in": "Raman and infrared", "gruneisen_parameter": 3.65, "slope_cm-1_per_GPa": 7.4, "kinetic_energy_and_motion": "O 68%, V 24%; turns VO₄ groups"}, {"frequency_cm-1": 269, "symmetry": "B", "allowed_in": "Raman and infrared", "gruneisen_parameter": 1.85, "slope_cm-1_per_GPa": 3.9, "kinetic_energy_and_motion": "O 83%; stretches La–O"}, {"frequency_cm-1": 275, "symmetry": "A", "allowed_in": "Raman and infrared", "gruneisen_parameter": 1.7, "slope_cm-1_per_GPa": 3.7, "kinetic_energy_and_motion": "O 87%; stretches La–O"}, {"frequency_cm-1": 277, "symmetry": "B", "allowed_in": "Raman and infrared", "gruneisen_parameter": 2.15, "slope_cm-1_per_GPa": 4.7, "kinetic_energy_and_motion": "O 88%; stretches La–O"}, {"frequency_cm-1": 280, "symmetry": "A", "allowed_in": "Raman and infrared", "gruneisen_parameter": 1.42, "slope_cm-1_per_GPa": 3.1, "kinetic_energy_and_motion": "O 81%, V 15%; stretches La–O"}, {"frequency_cm-1": 288, "symmetry": "B", "allowed_in": "Raman and infrared", "gruneisen_parameter": 1.62, "slope_cm-1_per_GPa": 3.7, "kinetic_energy_and_motion": "O 74%; stretches La–O"}, {"frequency_cm-1": 290, "symmetry": "A", "allowed_in": "Raman and infrared", "gruneisen_parameter": 1.79, "slope_cm-1_per_GPa": 4.1, "kinetic_energy_and_motion": "O 74%, V 22%; stretches La–O"}, {"frequency_cm-1": 305, "symmetry": "B", "allowed_in": "Raman and infrared", "gruneisen_parameter": 1.89, "slope_cm-1_per_GPa": 4.5, "kinetic_energy_and_motion": "O 95%; stretches La–O"}, {"frequency_cm-1": 308, "symmetry": "A", "allowed_in": "Raman and infrared", "gruneisen_parameter": 1.55, "slope_cm-1_per_GPa": 3.8, "kinetic_energy_and_motion": "O 91%; stretches La–O"}, {"frequency_cm-1": 310, "symmetry": "B", "allowed_in": "Raman and infrared", "gruneisen_parameter": 1.36, "slope_cm-1_per_GPa": 3.3, "kinetic_energy_and_motion": "O 83%, V 15%; stretches La–O"}, {"frequency_cm-1": 314, "symmetry": "B", "allowed_in": "Raman and infrared", "gruneisen_parameter": 1.44, "slope_cm-1_per_GPa": 3.6, "kinetic_energy_and_motion": "O 83%; turns VO₄ groups"}, {"frequency_cm-1": 317, "symmetry": "A", "allowed_in": "Raman and infrared", "gruneisen_parameter": 1.29, "slope_cm-1_per_GPa": 3.2, "kinetic_energy_and_motion": "O 92%; stretches La–O"}, {"frequency_cm-1": 334, "symmetry": "B", "allowed_in": "Raman and infrared", "gruneisen_parameter": 1.36, "slope_cm-1_per_GPa": 3.6, "kinetic_energy_and_motion": "O 88%; stretches La–O"}, {"frequency_cm-1": 335, "symmetry": "A", "allowed_in": "Raman and infrared", "gruneisen_parameter": 1.41, "slope_cm-1_per_GPa": 3.7, "kinetic_energy_and_motion": "O 93%; stretches La–O"}, {"frequency_cm-1": 348, "symmetry": "B", "allowed_in": "Raman and infrared", "gruneisen_parameter": 1.36, "slope_cm-1_per_GPa": 3.8, "kinetic_energy_and_motion": "O 80%, V 18%; stretches La–O"}, {"frequency_cm-1": 367, "symmetry": "A", "allowed_in": "Raman and infrared", "gruneisen_parameter": 0.7, "slope_cm-1_per_GPa": 2.0, "kinetic_energy_and_motion": "O 100%; bends VO₄ groups"}, {"frequency_cm-1": 375, "symmetry": "A", "allowed_in": "Raman and infrared", "gruneisen_parameter": 1.11, "slope_cm-1_per_GPa": 3.3, "kinetic_energy_and_motion": "O 98%; bends VO₄ groups"}, {"frequency_cm-1": 387, "symmetry": "B", "allowed_in": "Raman and infrared", "gruneisen_parameter": 1.05, "slope_cm-1_per_GPa": 3.2, "kinetic_energy_and_motion": "O 81%, V 17%; stretches La–O"}, {"frequency_cm-1": 400, "symmetry": "A", "allowed_in": "Raman and infrared", "gruneisen_parameter": 1.28, "slope_cm-1_per_GPa": 4.0, "kinetic_energy_and_motion": "O 99%; stretches La–O"}, {"frequency_cm-1": 400, "symmetry": "B", "allowed_in": "Raman and infrared", "gruneisen_parameter": 0.51, "slope_cm-1_per_GPa": 1.6, "kinetic_energy_and_motion": "O 84%, V 16%; bends VO₄ groups"}, {"frequency_cm-1": 420, "symmetry": "B", "allowed_in": "Raman and infrared", "gruneisen_parameter": 0.9, "slope_cm-1_per_GPa": 3.0, "kinetic_energy_and_motion": "O 98%; stretches La–O"}, {"frequency_cm-1": 440, "symmetry": "B", "allowed_in": "Raman and infrared", "gruneisen_parameter": 0.79, "slope_cm-1_per_GPa": 2.7, "kinetic_energy_and_motion": "O 81%, V 18%; stretches La–O"}, {"frequency_cm-1": 449, "symmetry": "A", "allowed_in": "Raman and infrared", "gruneisen_parameter": 1.21, "slope_cm-1_per_GPa": 4.3, "kinetic_energy_and_motion": "O 97%; bends VO₄ groups"}, {"frequency_cm-1": 463, "symmetry": "A", "allowed_in": "Raman and infrared", "gruneisen_parameter": 0.91, "slope_cm-1_per_GPa": 3.3, "kinetic_energy_and_motion": "O 95%; stretches La–O"}, {"frequency_cm-1": 497, "symmetry": "B", "allowed_in": "Raman and infrared", "gruneisen_parameter": 0.41, "slope_cm-1_per_GPa": 1.6, "kinetic_energy_and_motion": "O 81%, V 17%; stretches V–O antisymmetrically"}, {"frequency_cm-1": 516, "symmetry": "B", "allowed_in": "Raman and infrared", "gruneisen_parameter": 0.13, "slope_cm-1_per_GPa": 0.5, "kinetic_energy_and_motion": "O 84%; stretches V–O antisymmetrically"}, {"frequency_cm-1": 520, "symmetry": "A", "allowed_in": "Raman and infrared", "gruneisen_parameter": 0.8, "slope_cm-1_per_GPa": 3.3, "kinetic_energy_and_motion": "O 93%; stretches La–O"}, {"frequency_cm-1": 548, "symmetry": "A", "allowed_in": "Raman and infrared", "gruneisen_parameter": 0.47, "slope_cm-1_per_GPa": 2.0, "kinetic_energy_and_motion": "O 84%, V 15%"}, {"frequency_cm-1": 556, "symmetry": "B", "allowed_in": "Raman and infrared", "gruneisen_parameter": 0.68, "slope_cm-1_per_GPa": 3.0, "kinetic_energy_and_motion": "O 70%, V 29%"}, {"frequency_cm-1": 583, "symmetry": "B", "allowed_in": "Raman and infrared", "gruneisen_parameter": 0.87, "slope_cm-1_per_GPa": 4.0, "kinetic_energy_and_motion": "O 96%; stretches La–O"}, {"frequency_cm-1": 590, "symmetry": "A", "allowed_in": "Raman and infrared", "gruneisen_parameter": 0.73, "slope_cm-1_per_GPa": 3.4, "kinetic_energy_and_motion": "O 91%; stretches V–O"}, {"frequency_cm-1": 702, "symmetry": "A", "allowed_in": "Raman and infrared", "gruneisen_parameter": 0.49, "slope_cm-1_per_GPa": 2.7, "kinetic_energy_and_motion": "O 98%; stretches V–O symmetrically"}, {"frequency_cm-1": 711, "symmetry": "B", "allowed_in": "Raman and infrared", "gruneisen_parameter": -0.19, "slope_cm-1_per_GPa": -1.1, "kinetic_energy_and_motion": "O 67%, V 33%; stretches V–O antisymmetrically"}, {"frequency_cm-1": 767, "symmetry": "A", "allowed_in": "Raman and infrared", "gruneisen_parameter": -0.14, "slope_cm-1_per_GPa": -0.8, "kinetic_energy_and_motion": "O 88%; stretches V–O"}], "bulk_modulus_GPa": 127, "percent_change_of_axes_for_1_percent_of_volume": {"a": 0.18, "b": 0.46, "c": 0.38}}, "ground_state": {"method": "r²SCAN+U", "program": "dft", "energy_above_hull_meV_per_atom": 26, "magnetic_order": "ferromagnetic", "kind_of_order_is_decided_in_this_method": false}, "notes_on_the_results": {"notes": ["A separate calculation of its harmonic spectrum, by frozen waves, found no imaginary mode at its own wavevectors.", "The remaining notes are on the crystal's structure and ground state.", "The crystal's relaxation began in space group C2/m with 19 atoms in the primitive cell, and didn't keep that symmetry.", "The magnetic order is undecided, since the lowest states are too close to rank with confidence.", "The gap depends on the order: in r²SCAN+U and on the same k-points, another state, with opposed spins and no net moment, has a gap that is 0.05 eV wider."]}, "run_times": {"this_property": ["r²SCAN+U relaxation in a fixed cell, 7 runs (19 atoms, 144 k-points, spin-polarised): from 74 s (4 steps) to 2.2 min (7 steps) on 16 vCPUs (AMD EPYC), summing to 12 min.", "r²SCAN+U finite-difference Γ-point phonons with their ground state, 3 runs (19 atoms, 72 k-points, spin-polarised): 12 to 15 min each on 16 vCPUs (AMD EPYC), summing to 42 min.", "Together these used 15 vCPU-hours."]}}